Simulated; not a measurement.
{"formula": "Ra2PuN3", "space_group": "Cmcm", "property": "magnetic ground state among collinear orders", "method": {"name": "r²SCAN", "program": "dft", "known_error": "On compounds of Ce, Yb and the actinides in our tests, it told rightly whether a magnet has a net moment or is an antiferromagnet in 29 of 41, and gave moments to 30 of 43 that have no magnetic order."}, "notes": ["The moments are spins alone, and a site's is that within a sphere whose radius is about 0.4 of its atom's shortest bond.", "A label such as N2 counts that element's sites, in the structure's order.", "The values with spin–orbit coupling rest on a further run, with no atom moved and the spins started along c. All the others leave it out. A small change in an actinide's spin doesn't show that the coupling matters little.", "Nearly all the compounds of Ra from which the hull is built are copies of like elements' compounds, so a missing competing phase is likelier than usual.", "A partly filled 5f shell has several states in r²SCAN, and a calculation can end in one that is up to 0.1 eV per atom above the lowest, with another gap and another ranking of the magnetic orders.", "The moments on plutonium are the spins alone, without the orbital moment, which opposes the spin and is usually as large or larger. The real moments on plutonium, and their order, may be quite different, or they may vanish.", "The fillings of the 5f orbitals in these states weren't compared, so some of the difference between them may not be a coupling of the spins.", "r²SCAN puts the filled 5f levels of plutonium too high and the empty ones too low, so the real gap may be much wider than r²SCAN's.", "With spin–orbit coupling a gap in r²SCAN is usually too narrow, so it needn't be nearer the real one than the gap without."], "caution": "Some of these results are doubtful; see the notes after them.", "values": {"magnetic_order": "antiferromagnetic", "kind_of_order_is_decided_in_this_method": true, "net_moment_μB_per_formula_unit": 0.0, "site_moments_μB": {"Pu": [2.3, -2.3], "N2": [0.14, -0.14]}, "with_spin_orbit": {"sizes_of_spin_moments_μB": {"Pu": 2.1}}, "without_it_on_the_same_k_points": {"sizes_of_spin_moments_μB": {"Pu": 2.3}}, "list_of_orders": [{"order": "the ground state's order (spins opposed in all of the bridged Pu–Pu pairs at 4.39 Å, all of the other Pu–Pu pairs at 4.39 Å and all of the Pu–Pu pairs at 7.63 Å)", "energy_meV_per_magnetic_atom": -39}, {"order": "spins opposed in all of the bridged Pu–Pu pairs at 4.39 Å, all of the other Pu–Pu pairs at 4.39 Å and none of the Pu–Pu pairs at 7.63 Å", "energy_meV_per_magnetic_atom": -36}, {"order": "spins opposed in none of the bridged Pu–Pu pairs at 4.39 Å, all of the other Pu–Pu pairs at 4.39 Å and half of the Pu–Pu pairs at 7.63 Å", "energy_meV_per_magnetic_atom": -34}, {"order": "parallel spins", "energy_meV_per_magnetic_atom": 0}]}, "structure": {"cell": {"a": 13.97, "b": 6.127, "c": 6.282}, "sites": [["Ra", "8g", 0.1504, 0.2252, 0.25], ["Pu", "4c", 0, 0.7518, 0.25], ["N", "4a", 0, 0, 0], ["N", "8g", 0.139, 0.7201, 0.25]], "relaxed_in": "r²SCAN", "starting_structure": "a guess, made by putting other elements into another crystal's structure, with its cell estimated from like compounds, by learned potentials and a fit to DFT's volumes"}, "ground_state": {"method": "r²SCAN", "program": "dft", "energy_above_hull_meV_per_atom": 0}, "notes_on_the_results": {"notes": ["By their coarse meshes of k-points, the list's energies can be several meV off.", "Spins are opposed in all of the Pu–Pu pairs at 4.37 Å and in all at 4.40 Å. The spins form alternating (010) layers, 3.1 Å apart. The pairs that N bridges at over 140° are Pu–N–Pu at 4.37 Å (180°), all opposed.", "This is the lowest state found from ten collinear starts. The list's distances and energies, per Pu, are from rougher runs with fewer k-points, on the structure relaxed from parallel spins. With the two compared states relaxed and with the full k-points, this state lies 42 meV per Pu below parallel spins. The list leaves out further states, from −17.2 up. In the list, the state at 0 is a metal.", "The ground state's band edges weren't searched for again with spin–orbit coupling, so its gap with that may be too wide."]}}